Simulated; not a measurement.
{"formula": "ScIr6Ga5", "space_group": "Cmmm", "property": "orbital make-up of the electronic states", "method": {"name": "r²SCAN, with Löwdin's projections of the states", "program": "our DFT code", "known_error": "In our tests on 61 crystals, our DFT code and VASP agreed within 0.05 eV on a centre and 1 point on a share nine times in ten, but another choice of orbitals often changes a share by 10 to 60% of itself, and typically moves a centre by 0.1 eV, or by 0.3 for an early metal's d and 0.7 for a metal's p."}, "notes": ["Our DFT code projects the states on free atoms' orbitals, made orthogonal by Löwdin's method, and our own script averages over energy, so counts and shares are approximate.", "A shell's centre is the mean energy of the middle 80% of its filled states, over all its element's atoms, and its marks are the means around their 10% and 90% points. Its count includes its share of the bonds, so a formally empty shell has one too.", "Energies are from the Fermi level, and states are counted down to −12 eV, or −17 for Sc 3d, Ga 4s and Ga 4p. A shell may have gaps between its marks, so its centre is a mean and needn't be a level. Weight in a distant band can pull a mark far out, and the centre too.", "Densities of states are of both spins, and are converged to about 5%, except beside narrow peaks and in dips. Those at the Fermi level are averaged over about 0.1 eV, so beside a steep edge they take in its tail.", "The rest of the states lies in shells that aren't named, such as most elements' outer s, or in no orbital, as between the atoms. Most metals' empty p shells aren't projected on, so their neighbours' counts and shares take in part of that weight.", "The d shell of Sc is wide enough to take in part of the neighbours' states, so its weight in the filled states and at the Fermi level can be too high.", "These states are calculated without spin–orbit coupling, which would split Ir 5d."], "values": {"filled_shells": {"Sc 3d": {"electrons_per_atom": 1.9, "centre_eV": -3.9, "lower_mark_eV": -7.2, "upper_mark_eV": -1.5}, "Ir 5d": {"electrons_per_atom": 8.1, "centre_eV": -3.76, "lower_mark_eV": -6.4, "upper_mark_eV": -1.9}, "Ga 4s": {"electrons_per_atom": 1.0, "centre_eV": -8.83, "lower_mark_eV": -11.3, "upper_mark_eV": -5.1}, "Ga 4p": {"electrons_per_atom": 2.2, "centre_eV": -5.47, "lower_mark_eV": -9.6, "upper_mark_eV": -2.3}}, "states_at_the_fermi_level_per_eV_per_atom": 0.3, "mean_states_per_eV_per_atom_in_ranges_from_the_fermi_level": {"−1.5 to 0 eV": 0.17, "−0.3 to 0 eV": 0.18, "0 to 0.3 eV": 0.61, "0 to 1.5 eV": 0.52}, "shares_at_the_fermi_level_percent": {"Ir 5d": 73, "Ga 4p": 14, "Sc 3d": 5, "Ga 4s": 2, "the rest": 6}, "states_at_the_fermi_level_per_eV_per_atom_of_its_element": {"Sc 3d": 0.16, "Ir 5d": 0.44, "Ga 4s": 0.016, "Ga 4p": 0.099}}, "structure": {"cell": {"a": 4.309, "b": 12.909, "c": 6.133}, "sites": [["Sc", "2a", 0, 0, 0], ["Ir", "4l", 0, 0.5, 0.2627], ["Ir", "8n", 0, 0.1713, 0.2534], ["Ga", "2d", 0, 0, 0.5], ["Ga", "4i", 0, 0.3371, 0], ["Ga", "4j", 0, 0.3345, 0.5]], "relaxed_in": "r²SCAN", "starting_structure": "a calculated one from the Alexandria database"}, "ground_state": {"method": "r²SCAN", "program": "our DFT code", "energy_above_hull_meV_per_atom": 8, "magnetic_order": "none"}, "notes_on_the_results": {"notes": ["Within 1.5 eV of the Fermi level the density of states, per eV and atom and averaged over about 0.1 eV, is highest (0.85) at +0.30 eV. It stays above half of that from +0.08 to +0.93 eV. Within 1.5 eV of the Fermi level it is lowest (0.11) at −0.40 eV."]}, "run_times": {"this_property": ["Our DFT code, r²SCAN single point with density of states (12 atoms, 486 k-points, 2,816-point k-mesh for the density of states): 49 s on 16 vCPUs (Intel Xeon)."]}}